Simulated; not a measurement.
{"material": "CoAl with Cu on 5 of 10 Co sites", "family": "alloyed compounds of solder joints and wire bonds", "design": {"compound": "CoAl", "pad_additive": "Cu", "pad_percent": 50, "solder_additive": "none", "solder_percent": 10}, "formula": "CoCuAl2", "started_from": "a structure of the plain compound from a list of calculated crystals, which a learned potential may have relaxed", "space_group_of_that_start": "Pm-3m", "method": "r²SCAN, at 0 K, with the cell and atoms relaxed and without spin–orbit coupling", "check_against_measurements": {"summary": "For plain compounds the change of volume passed its check against diffraction, where differences between two missed by 1.6 percentage points (root mean square, 106 crystals), or 2.1 for those of Fe and Co (19). So did an additive's effect on it in alloys without Fe or Co, missing by 0.8 in 10 series. The heat was compared with calorimetry on 52 crystals, and on 11 additions, whose effects it missed by 3.7 kJ for each mole of atoms, against a bar of 2.5, and the energy above rivals is unchecked.", "properties": {"change of volume": {"bar": "missed, with an error in an additive's effect of 1.01 percentage points in alloys with Fe or Co, the only ones that missed, against a bar of 1 and 1.7 for predicting no change", "least_change_taken_as_resolved": "2.2 percentage points"}, "heat of reaction": {"bar": "missed, with an error in a change of 11 kJ for each mole of atoms, against a bar of 8 and 27 for predicting no change", "least_change_taken_as_resolved": "11.1 kJ/mol of atoms"}}}, "warnings": "The compound is in the lowest of the ordered structures that were tried, which isn't always the one that is known, and it may form only when hot or under pressure. Most measured compounds of Cu, Ni, Fe and Co give out more heat than is calculated, so a positive heat needn't mean that one doesn't form. The rivals are the elements and a list of binary compounds, calculated in the same way, with no solid solutions or ternary compounds. Phonons aren't tested.", "volume_change_on_forming_from_the_solid_elements_percent": -9.76, "heat_of_formation_kJ_per_mole_of_atoms": -39.28, "energy_above_its_rivals_kJ_per_mole_of_atoms": -1.66, "rivals_lowest_mixture_by_shares_of_the_atoms": {"CoAl": 0.5, "CuAl": 0.5}, "largest_move_of_an_atom_on_relaxing_angstrom": 0.09, "largest_strain_of_the_cells_shape_percent": 0.1, "passes_the_test_of_stability": true, "test_of_stability": "On relaxing, no atom moves by over 0.6 Å and the cell's shape strains by at most 12%. The crystal also lies at most 5 kJ for each mole of atoms above its rivals, or, if the compound without additives already lies above its own rivals, at most 5 kJ more than that.", "volume_cubic_angstrom_per_atom": 12.157, "density_g_per_cm3": 6.025, "structure_before_relaxing": {"cell_angstrom": [[2.8871, 0.0, 0.0], [0.0, 2.8871, 0.0], [0.0, 0.0, 5.7742]], "symbols": ["Al", "Co", "Al", "Cu"], "fractional_positions": [[0.0, 0.0, 0.75], [0.5, 0.5, 0.0], [0.0, 0.0, 0.25], [0.5, 0.5, 0.5]]}, "structure_after_relaxing": {"cell_angstrom": [[2.8987, 0.0, 0.0], [0.0, 2.8987, 0.0], [0.0, 0.0, 5.7871]], "symbols": ["Al", "Co", "Al", "Cu"], "fractional_positions": [[0.0, 0.0, 0.76492], [0.5, 0.5, 0.0], [0.0, 0.0, 0.23508], [0.5, 0.5, 0.5]]}, "additives_sites": "One ordered arrangement, the lowest that the learned potential PET-MAD found on relaxing candidates. It also gave the starting volume.", "moments_from_a_parallel_start_bohr_magnetons": [-0.02, 0.81, -0.02, -0.0], "unused_percentage": "Where the design's additive is \"none\", nothing is added, and the percentage beside it has no effect.", "run_times": ["search of arrangements with the learned potential PET-MAD (20 atoms): 69 s on 16 vCPUs (AMD EPYC).", "r²SCAN relaxation of the cell (4 atoms): 108 s on 4 vCPUs (AMD EPYC).", "r²SCAN relaxation of the cell (4 atoms): 43 s on 16 vCPUs (AMD EPYC)."]}